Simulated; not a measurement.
{"formula": "CuAu6In2", "space_group": "P4_2/mnm", "property": "Bader charges", "method": {"name": "r²SCAN, with Bader's analysis of the density", "program": "our DFT code", "known_error": "In our tests on over 100 crystals, our DFT code's and VASP's mean charges of an element differed by 0.01 e in the median, and by about 0.3 e at most, in perchlorates, where our DFT code's match a calculation with all the electrons."}, "notes": ["Sites are numbered by element in the order of the structure's list, and are given only where an element's atoms differ by 0.05 e or more.", "A Bader charge is not an oxidation state: in a salt it's usually smaller, and in an alloy it also counts how the atoms share the space.", "Our own script averages the atoms' charges, and gives any maximum of the density on a bond between two like atoms of a non-metal or metalloid to those atoms.", "Electrons between the atoms, as in an electride, count as an atom's unless the density has a maximum there.", "The values leave out spin–orbit coupling."], "values": {"mean_charges_e": {"Cu": 0.28, "Au": -0.35, "In": 0.91}, "charges_of_unlike_sites_e": {"Au1": -0.4, "Au2": -0.33}, "mean_basin_volumes_Å3": {"Cu": 12.3, "Au": 19.4, "In": 15.1}}, "structure": {"cell": {"a": 8.798, "c": 4.099}, "sites": [["Cu", "2a", 0, 0, 0], ["Au", "4f", 0.3501, 0.3501, 0], ["Au", "8i", -0.0005, 0.6727, 0], ["In", "4g", 0.3267, 0.6733, 0]], "relaxed_in": "r²SCAN", "starting_structure": "a calculated one from the Alexandria database"}, "ground_state": {"method": "r²SCAN", "program": "our DFT code", "energy_above_hull_meV_per_atom": 23, "magnetic_order": "none"}, "run_times": {"this_property": ["Our DFT code, r²SCAN single point with Bader charges (18 atoms, 256 k-points): 94 s on 4 vCPUs (Intel Xeon)."]}}